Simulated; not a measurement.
{"material": "A monolayer of NbOBr₂, of NbOI₂'s type, at +4% biaxial strain", "series": ["A monolayer of NbOBr₂: the biaxial strain changes"], "method": "Plane-wave PAW DFT in VASP, with static nuclei and a dipole correction, for a free-standing layer. It's relaxed in r²SCAN+rVV10 at 700 eV and 8×6 k-points, and everything is relaxed again in each of r²SCAN, PBEsol and LDA. The strain is from each method's own relaxed lattice (positive is tensile), and is held. No larger cell was tried, so an antipolar or other form could lie lower. HSE06 gives single points on the r²SCAN+rVV10 structures, at 450 eV and 6×4 k-points. Levels are generalised Kohn–Sham ones, on the mesh and the lines of symmetry, or for HSE06 on its mesh and at the main method's edges and valleys. Spin–orbit coupling is left out unless it's named, and starts with spin were tried in r²SCAN+rVV10. The layer's type of structure is assumed, and it may never have been made in that form. The polar form is tested by shaking it and relaxing it again without symmetry, in one cell. A reversal is the same in every cell, on the polar form's lattice. Its path is a climbing-image elastic band without symmetry, by way of the lowest of several forms that lie midway between the polarities. Any other of those that lies under that band's top gets a band too, and the lowest top, to within 1%, is the barrier. It's tested for a lower way beside it, by its curvatures or, if it's a midway form, by a shake. HSE06's barrier is only the highest of its energies at the summits and wells of r²SCAN+rVV10's path, and not its own saddle's. Real layers switch by nuclei and moving walls, so the barrier gives no coercive field or Curie temperature. The FFT grids are set by hand, so that compared runs share them, and VASP warns wherever one is under its accurate size.", "definitions": "The layer has metal–oxygen chains along x, which halogens bridge along y, in a rectangular cell of 8 atoms. Its polar shift is the metals' along x, from midway between their oxygens. The pairing is the difference between the long and short metal–metal distances along y. The polarisation is the dipole per area, from Berry phases on the straight way from no shift, and the effective charge is a metal's share of that dipole over the shift. The barrier is the top of the path over the polar form, with that form's lattice held.", "known_errors": ["Against measurements, r²SCAN+rVV10's mean absolute error, as a share of their mean, is 0.4% for lattice constants (16 values; 8% in changes between like cases, with 15 of 16 the right way; mark met); 21% for polar displacements in the types of NbOI₂ and CuInP₂S₆ (8 values, mostly too low; 33% in changes between like cases, with 5 of 5 the right way; mark missed); 5% for the metals' pairing in NbOI₂'s type (3 values, mostly too high; 16% in changes between like cases, with 3 of 3 the right way; mark met); and it's right on whether one cell is polar, antipolar or centred for 17 of 17 compounds (mark met). The marks are our own, and were set beforehand. Nearly all those measurements are of bulk crystals, and some at room temperature. They don't include the lattices of SnS, SnSe, GeS or GeSe, on which the methods differ far more.", "Polarisations and barriers weren't checked against measurements. In an early sample of these monolayers, r²SCAN+rVV10's barriers differ from the RPA's by 4.6% (4 cases, mostly above, and 8% at worst). A barrier depends steeply on the lattice. Repeats with other shakes and four times the search found no lower form, and moved the relaxed barriers by up to 0.2 meV a cell in SnS, GeSe and In₂Se₃, and 2.5 meV (0.9%) in CuInP₂S₆.", "In an early sample, Quantum ESPRESSO differs from VASP by 0.1% (2 cases, mostly below, and 0.8% at worst) in the polarisation, and 3.0% (2 cases, and 47% at worst) in the barrier. Each such percentage is the sum of the differences' sizes over the sum of the values'. A later case can differ by more than the sample's worst.", "Band edges and gaps weren't checked against measurements. These methods' gaps, HSE06's included, are usually under a free layer's quasiparticle gap."], "verdict": {"r²SCAN+rVV10": "The polar form is a local minimum.", "r²SCAN": "The polar form is a local minimum.", "PBEsol": "The polar form is a local minimum.", "LDA": "The polar form is a local minimum.", "methods_agree_on_whether_it_has_a_stable_polar_form": "yes"}, "form_relaxed_from_a_polar_start": {"r²SCAN+rVV10": {"lattice_A": [4.024, 7.279], "thickness_A": 4.13, "polar_shift_A": 0.235, "pairing_A": 1.077}, "r²SCAN": {"lattice_A": [4.041, 7.314], "thickness_A": 4.12, "polar_shift_A": 0.248, "pairing_A": 1.083}, "PBEsol": {"lattice_A": [4.018, 7.244], "thickness_A": 4.08, "polar_shift_A": 0.226, "pairing_A": 1.044}, "LDA": {"lattice_A": [3.966, 7.179], "thickness_A": 4.07, "polar_shift_A": 0.186, "pairing_A": 1.028}, "r²SCAN+rVV10_bonds_A": ["Nb: 1 O at 1.78, 1 O at 2.25, 2 Br at 2.59, 2 Br at 2.71"], "tension_along_x_and_y_N_per_m": {"r²SCAN+rVV10": [3.23, 2.81], "r²SCAN": [2.95, 2.77], "PBEsol": [3.06, 2.63], "LDA": [3.85, 2.72]}, "polarisation_pC_per_m": {"r²SCAN+rVV10": 216.0, "r²SCAN": 223.0, "PBEsol": 215.0, "LDA": 190.0, "HSE06": 212.0}, "effective_charge_e": {"r²SCAN+rVV10": 8.4, "r²SCAN": 8.3, "PBEsol": 8.7, "LDA": 9.1, "HSE06": 8.2}, "gap_eV": {"r²SCAN+rVV10": 1.307, "r²SCAN": 1.337, "PBEsol": 1.008, "PBEsol with spin–orbit coupling": 1.004, "LDA": 0.873, "HSE06": 2.046}, "valence_and_conduction_edges_against_the_vacuum_above_eV": {"r²SCAN+rVV10": [-5.839, -4.532], "r²SCAN": [-5.827, -4.491], "PBEsol": [-5.525, -4.516], "PBEsol with spin–orbit coupling": [-5.517, -4.513], "LDA": [-5.711, -4.838], "HSE06": [-6.268, -4.221]}, "their_places": {"r²SCAN+rVV10": ["X", "Y"], "PBEsol with spin–orbit coupling": ["X", "Y"], "HSE06": ["X", "Y"]}}, "other_forms'_energies_on_that_lattice_meV_per_cell": {"with no polar shift": {"r²SCAN+rVV10": 338.21, "r²SCAN": 398.96, "PBEsol": 296.05, "LDA": 160.3, "HSE06": 468.63}, "with the cell's two metals shifted opposite ways": {"r²SCAN+rVV10": 19.77, "r²SCAN": 20.91, "PBEsol": 17.3, "LDA": 12.05}}, "reversal_with_the_lattice_held": {"barrier_meV_per_cell": {"r²SCAN+rVV10": 170.38, "r²SCAN": 200.42, "PBEsol": 149.41, "LDA": 81.47, "HSE06": 234.14}, "methods_agree_that_the_top_is_above_the_polar_form": "yes", "route": {"r²SCAN+rVV10": "By the form with the cell's two metals shifted opposite ways, with a top on each side of that.", "r²SCAN": "By the form with the cell's two metals shifted opposite ways, with a top on each side of that.", "PBEsol": "By the form with the cell's two metals shifted opposite ways, with a top on each side of that.", "LDA": "By the form with the cell's two metals shifted opposite ways, with a top on each side of that."}, "r²SCAN+rVV10_path": {"note": "The second half is the first one's image.", "distance_over_all_atoms_A": [0.0, 0.09, 0.15, 0.25, 0.39, 0.48], "energy_meV_per_cell": [0.0, 16.0, 74.1, 170.4, 51.0, 19.8], "polar_shift_A": [0.23, 0.22, 0.19, 0.12, 0.03, 0.0], "bonds_at_the_top_A": ["Nb: 1 O at 1.78, 1 O at 2.25, 2 Br at 2.59, 2 Br at 2.71", "Nb: 1 O at 2.01, 1 O at 2.02, 2 Br at 2.59, 2 Br at 2.71"], "largest_force_left_at_the_top_eV_per_A": 0.012}}, "r²SCAN+rVV10_structure_relaxed_from_a_polar_start": {"cell_A": [[4.0239, 0.0, 0.0], [0.0, 7.2788, 0.0], [0.0, 0.0, 19.0]], "fractional_positions": {"Nb": "0.0582 0.7870 0.5000; 0.0582 0.2130 0.5000", "O": "0.4998 0.7834 0.5000; 0.4998 0.2166 0.5000", "Br": "0.0001 0.0000 0.6086; 0.0001 0.0000 0.3914; 0.9928 0.5000 0.5900; 0.9928 0.5000 0.4100"}}, "run_times": ["r²SCAN+rVV10 relaxation in VASP, 6 runs (8 atoms): 636 to 1,949 s each on 16 vCPUs (AMD EPYC).", "r²SCAN+rVV10 single point and bands in VASP (8 atoms): 588 s on 32 vCPUs (AMD EPYC).", "r²SCAN+rVV10 relaxation in VASP, 3 runs (8 atoms): 957 to 1,275 s each on 32 vCPUs (AMD EPYC, Intel Xeon).", "r²SCAN+rVV10 elastic band in VASP, 3 runs (8 atoms): 1,813 to 3,452 s each on 32 vCPUs (AMD EPYC).", "r²SCAN+rVV10 Berry phases in VASP (8 atoms): 1,495 s on 32 vCPUs (AMD EPYC).", "r²SCAN relaxation in VASP, 3 runs (8 atoms): 580 to 1,747 s each on 16 vCPUs (AMD EPYC).", "r²SCAN single point and bands in VASP (8 atoms): 613 s on 32 vCPUs (Intel Xeon).", "r²SCAN relaxation in VASP, 3 runs (8 atoms): 920 to 1,360 s each on 32 vCPUs (AMD EPYC, Intel Xeon).", "r²SCAN elastic band in VASP, 2 runs (8 atoms): 2,102 to 3,349 s each on 32 vCPUs (AMD EPYC).", "r²SCAN Berry phases in VASP (8 atoms): 1,125 s on 32 vCPUs (AMD EPYC).", "PBEsol relaxation in VASP, 6 runs (8 atoms): 286 to 1,050 s each on 16 vCPUs (AMD EPYC, Intel Xeon).", "PBEsol single point and bands in VASP (8 atoms): 176 s on 32 vCPUs (AMD EPYC).", "PBEsol single point and bands with spin–orbit coupling in VASP (8 atoms): 2,570 s on 32 vCPUs (AMD EPYC).", "PBEsol elastic band in VASP, 2 runs (8 atoms): 1,883 to 3,135 s each on 32 vCPUs (AMD EPYC).", "PBEsol Berry phases in VASP (8 atoms): 737 s on 32 vCPUs (Intel Xeon).", "LDA relaxation in VASP, 6 runs (8 atoms): 400 to 1,216 s each on 16 vCPUs (AMD EPYC).", "LDA single point and bands in VASP (8 atoms): 236 s on 32 vCPUs (AMD EPYC).", "LDA elastic band in VASP, 2 runs (8 atoms): 1,914 to 2,052 s each on 32 vCPUs (AMD EPYC).", "LDA Berry phases in VASP (8 atoms): 523 s on 32 vCPUs (AMD EPYC).", "HSE06 single point in VASP, 4 runs (8 atoms): 568 to 1,376 s each on 32 vCPUs (AMD EPYC).", "r²SCAN+rVV10 single points with spin in VASP (8 atoms): 1,342 s on 32 vCPUs (Intel Xeon).", "r²SCAN+rVV10 single points with spin in VASP (8 atoms): 1,698 s on 16 vCPUs (AMD EPYC).", "HSE06 Berry phases in VASP (8 atoms): 2,698 s on 16 vCPUs (AMD EPYC)."]}